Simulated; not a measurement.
{"formula": "Mg2AgAu3", "space_group": "P4/mmm", "property": "plasma frequency and Fermi velocity", "method": {"name": "r²SCAN", "program": "The DFT code and BoltzTraP2 26.3.1", "known_error": "In our tests on 28 metals, its plasma frequencies missed the measured ones by 13% in the median and were mostly too high, most of all in the magnets Fe and FeSn, at 1.7 and 2.6 times the measured."}, "notes": ["BoltzTraP2 interpolated the bands from 192 irreducible k-points. The sums over the Fermi surface are at 300 K, without spin–orbit coupling. The plasma frequency is Drude's, unscreened. All electrons are taken to have one mean free path λ, which isn't calculated. Correlations that make electrons heavier are left out."], "structure": {"cell": {"a": 3.313, "c": 9.542}, "sites": [["Mg", "2g", 0, 0, 0.3304], ["Ag", "1a", 0, 0, 0], ["Au", "1d", 0.5, 0.5, 0.5], ["Au", "2h", 0.5, 0.5, 0.1736]], "relaxed_in": "r²SCAN", "starting_structure": "a calculated one from the Alexandria database"}, "values": {"plasma_frequency_eV": 7.87, "rms_fermi_velocity_1e5_m_per_s": 12.6, "resistivity_times_mean_free_path_1e-16_ohm_m2": 10.3, "lowest_plasma_frequency_eV": 7.75, "highest_plasma_frequency_eV": 8.12, "resistivity_times_mean_free_path_along_best_axis_1e-16_ohm_m2": 10.3, "resistivity_times_mean_free_path_along_worst_axis_1e-16_ohm_m2": 10.3}, "ground_state": {"method": "r²SCAN", "program": "dft", "energy_above_hull_meV_per_atom": 9, "magnetic_order": "none"}, "notes_on_the_results": {"notes": ["The plasma frequency is 7.75 eV in the ab plane and 8.12 along c, with a root mean square of 7.87. On their own k-mesh, these sums have 0.26 states per eV and atom at the Fermi level."]}, "run_times": {"this_property": ["r²SCAN single point with band energies, 3 runs (6 atoms, 432 k-points): from 12 s (bands at 84 k-points) to 28 s (bands at 320 k-points) on 4 vCPUs (AMD EPYC), summing to 55 s.", "BoltzTraP2, band interpolation and Boltzmann transport, 2 runs (6 atoms, 5 bands): 12 s (84 irreducible k-points) and 12 s (192 irreducible k-points) on 4 vCPUs (Intel Xeon).", "Together these used 5.3 vCPU-minutes."]}}